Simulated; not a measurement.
{"formula": "Cu2Au6Al", "space_group": "Fmmm", "property": "relaxed structure and formation energy", "method": {"name": "r²SCAN", "program": "dft", "known_error": "On alloys and other crystals with few anions or none in our tests, it missed measured formation enthalpies by 0.05 eV per atom and volumes by 1.5% on average. Its competing phases and elements may have used any of our builds. Put on one zero, their energies agreed within 0.13 meV per atom in nine of ten, but about one magnetic run in fifty ended in another state."}, "notes": ["A learned potential took the relaxation's first steps, and DFT finished it. No distortion of lower symmetry was looked for, except any that an order of spins or orbitals brings, so the crystal may be unstable against one.", "The values with spin–orbit coupling rest on a further run, with no atom moved. All the others leave it out.", "The hull is built from a list of measured and predicted phases of these elements, in the same method. Most of those were relaxed by a learned potential and then loosely by DFT, which in a few left the potential's cell as it was.", "In our tests the cohesive energies of 22 transition metals missed by 0.4 eV per atom on average, and a compound carries its elements' errors in proportion.", "The states at the Fermi level are averaged over about 0.1 eV.", "A label such as Au1 counts that element's sites, in the structure's order.", "The formation energy is relative to fcc Cu, fcc Au and fcc Al."], "values": {"formation_energy_eV_per_atom": -0.151, "energy_above_hull_meV_per_atom": 0, "cohesive_energy_eV_per_atom": 3.7, "band_gap_eV": 0.0, "states_at_fermi_level_per_eV_per_atom": 0.28, "unenhanced_sommerfeld_coefficient_mJ_per_K2_per_mol_of_atoms": 0.67, "density_g_per_cm3": 15.55, "volume_Å3_per_atom": 15.85, "magnetic_order": "none", "formation_energy_with_spin_orbit_eV_per_atom": -0.16, "band_gap_with_spin_orbit_eV": 0.0, "states_at_fermi_level_with_spin_orbit_per_eV_per_atom": 0.3, "dimensions_of_bonding": 3, "is_polar": false, "nearest_neighbours_Å": {"Cu–Au": 2.65, "Au–Al": 2.67}, "neighbours": {"Cu": "8 Au (2 at 2.65, 2 at 2.68 and 4 at 2.71 Å), 2 Cu at 2.84 Å and 2 Al at 2.95 Å [cuboctahedron]", "Au1": "2 Al at 2.67 Å, 2 Cu at 2.68 Å and 8 Au (4 at 2.90, 2 at 2.99 and 2 at 3.06 Å)", "Au2": "3 Cu (1 at 2.65 and 2 at 2.71 Å), 1 Al at 2.67 Å and 8 Au at 2.90 to 2.99 Å [cuboctahedron]", "Al": "8 Au at 2.67 Å and 4 Cu at 2.95 Å [cuboctahedron]"}, "lowest_mixture_of_other_formulas": [{"formula": "CuAu6Al", "space_group": "I4/mmm", "share_of_atoms": 0.593, "formation_energy_eV_per_atom": -0.153, "structure_is_by_analogy": true}, {"formula": "CuAu", "space_group": "P4/mmm", "share_of_atoms": 0.222, "formation_energy_eV_per_atom": -0.055, "structure_is_from": "the Materials Project"}, {"formula": "CuAu3Al", "space_group": "Cmcm", "share_of_atoms": 0.185, "formation_energy_eV_per_atom": -0.223, "structure_is_from": "Alexandria"}], "energy_above_that_mixture_meV_per_atom": -7}, "structure": {"cell": {"a": 4.151, "b": 11.223, "c": 12.244}, "sites": [["Cu", "8i", 0, 0, 0.3293], ["Au", "8h", 0, 0.3502, 0], ["Au", "16m", 0, 0.1548, 0.1655], ["Al", "4a", 0, 0, 0]], "relaxed_in": "r²SCAN", "before_relaxation": {"source": "a guess, made by putting other elements into another crystal's structure, and relaxing or resizing it with learned potentials", "space_group": "Fmmm", "cell": {"a": 4.133, "b": 11.227, "c": 12.451}, "sites": [["Cu", "8i", 0, 0, 0.3298], ["Au", "8h", 0, 0.3516, 0], ["Au", "16m", 0, 0.1534, 0.1658], ["Al", "4a", 0, 0, 0]]}}, "notes_on_the_results": {"notes": ["Learned potentials relaxed some other structures of this formula and put them higher, and DFT didn't calculate them, so one may still be lower. The nearest is in space group P4_2/mnm, and is estimated to lie about 5 meV per atom higher.", "The relaxed crystal is itself among the listed phases, one built by analogy with a form of Pd₆Cu₂Al.", "No lower state came from starting with parallel spins."]}, "run_times": {"relaxation_and_ground_state": ["The learned potential PET-MAD, first guess at the structure, which DFT may not use (9 atoms): 14 s on 4 vCPUs (Intel Xeon).", "r²SCAN single point, 5 runs (9 atoms): from 10 s (81 k-points, spin-polarised) to 24 s (648 k-points) on 4 vCPUs (AMD EPYC), summing to 91 s.", "r²SCAN relaxation, 2 runs (9 atoms): 11 s (324 k-points, 6 steps) and 15 s (648 k-points, 5 steps) on 16 vCPUs (AMD EPYC).", "r²SCAN single point with band energies (9 atoms, 375 k-points, bands at 259 k-points): 14 s on 16 vCPUs (AMD EPYC).", "r²SCAN single point with density of states (9 atoms, 192 k-points, 1,536-point k-mesh for the density of states): 12 s on 16 vCPUs (AMD EPYC).", "r²SCAN+SOC single point with density of states (9 atoms, 192 k-points, 1,536-point k-mesh for the density of states): 33 s on 16 vCPUs (AMD EPYC).", "Together these used 30 vCPU-minutes."]}}